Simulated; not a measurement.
{"formula": "TaCl4", "space_group": "C2/m", "property": "electronic permittivity and Born charges", "method": {"name": "HSE06 perturbation theory, with the ions held, on the structure from r²SCAN+rVV10", "program": "dft", "known_error": "In our tests of HSE06 on 19 crystals without moments, the electronic permittivity was typically 2% from the measured one, and at worst 35% too low."}, "notes": ["The indices and the reflectance, at normal incidence, hold well below the gap and above the vibrations, and the polarisability is by Clausius and Mossotti's relation. A single permittivity is a mean over directions, and the single index and the reflectance follow from the mean electronic permittivity. The principal indices are listed lowest first, and the birefringence is their spread.", "Tensors have x along a and y in the plane of a and b, and a Born tensor is that of the atom at its site's listed position, with a row for each direction of the field. An element's sites are numbered in the structure's order.", "The structure's stability wasn't tested in HSE06.", "The values leave out spin–orbit coupling.", "The remaining notes are on the crystal's structure and ground state.", "The gap of a halide in r²SCAN+rVV10 is typically 25 to 35% too narrow, by our tests."], "caution": "Some of these results are doubtful; see the notes after them.", "structure": {"cell": {"a": 11.755, "b": 6.752, "c": 8.177, "beta": 131.78}, "sites": [["Ta", "4g", 0, 0.2185, 0], ["Cl", "4i", 0.2172, 0, 0.1814], ["Cl", "4i", 0.3116, 0, 0.8423], ["Cl", "8j", 0.0299, 0.2446, 0.3078]], "relaxed_in": "r²SCAN+rVV10", "starting_structure": "a measured one from the Crystallography Open Database"}, "values": {"electronic_permittivity": 3.92, "refractive_index": 1.98, "principal_refractive_indices": [1.758, 1.918, 2.236], "birefringence": 0.478, "reflectance_below_the_gap": 0.108, "electronic_polarisability_Å3_per_formula_unit": 14.3, "electronic_permittivity_tensor": [[3.31, 0, -0.28], [0, 5.0, 0], [-0.28, 0, 3.46]], "born_charges_e": [{"site": "Ta", "mean": 3.61, "tensor": [[3.0, 0, -1.13], [0, 4.07, 0], [-1.07, 0, 3.77]]}, {"site": "Cl1", "mean": -0.52, "tensor": [[-0.58, 0, -0.31], [0, -0.59, 0], [-0.32, 0, -0.39]]}, {"site": "Cl2", "mean": -1.11, "tensor": [[-0.57, 0, -0.16], [0, -2.31, 0], [-0.17, 0, -0.44]]}, {"site": "Cl3", "mean": -0.99, "tensor": [[-0.93, 0.09, 0.8], [0.22, -0.58, -0.31], [0.78, -0.12, -1.47]]}]}, "ground_state": {"method": "r²SCAN+rVV10", "program": "dft", "energy_above_hull_meV_per_atom": 8, "magnetic_order": "none"}, "notes_on_the_results": {"notes": ["Where the gap without exact exchange is narrow or closed, as it is here, HSE06's electronic permittivity can be far off.", "The remaining notes are on the crystal's structure and ground state.", "Learned potentials relaxed some other structures of this formula and put them higher, and DFT didn't calculate them, so one may still be lower."]}, "run_times": {"this_property": ["HSE06 single point (10 atoms, 32 k-points): 15 s on 16 vCPUs (AMD EPYC).", "HSE06 DFPT permittivity and Born charges with their ground state (10 atoms, 32 k-points, further k-points of its own for the field's response): 92 s on 16 vCPUs (AMD EPYC).", "Together these used 29 vCPU-minutes."]}}